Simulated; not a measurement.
{"material": "amorphous Hf₀.₈Ti₀.₂O₁.₄₅N₀.₃₆ on Ge", "family": "amorphous insulators on silicon, germanium and other cubic channels", "design": {"channel": "Ge", "host": "Hf", "guest": "Ti", "share": 0.2, "nitrogen": 0.2}, "what": "one cell of amorphous Hf₀.₈Ti₀.₂O₁.₄₅N₀.₃₆", "formula": "Hf28Ti7N12O52", "method": "Quenched from the melt with the learned potential PET-MAD, which also gave the vibrations, and relaxed with its cell in r²SCAN (our DFT code). The gap with vibrations is from one snapshot, so its difference from the gap at rest is noisy. A gap is at Γ. It passes over one filled level for every 20 anions, and up to as many empty ones that are spread over fewer than ten atoms. The optical permittivity is from r²SCAN in VASP.", "check_against_measurements": {"summary": "This method failed its check, against internal photoemission from one group on 12 channels and photoemission from seven groups on silicon. Between channels, a change in the insulator's conduction edge over the channel's valence edge was 0.68 eV off (root mean square), where 0.5 was allowed and predicting no change gives 0.70. A change of insulator was 0.69 eV off for electrons, against 0.64, and 0.87 for holes, against 0.92. Without silica, both were about twice as far off as predicting no change. Against internal photoemission, the conduction edges of insulators other than silica lay 0.5 eV too low on silicon, on average, and 0.5 eV too high on germanium. Barriers for holes were 0.7 eV too high on average, and Al₂O₃'s and HfO₂'s on silicon 0.9 to 2.3 eV too high. Nine of the alloy channels weren't compared, SiGe among them. The channel's gap, which the barrier for electrons subtracts, is unchecked, as are the density, the permittivity and the bonds.", "properties": {}}, "caveats": ["By our own rule, a cell is partly crystallised if its cations' strongest Bragg peak is over half a perfect crystal's. Glassy ones have 0.15 to 0.4 of it, and some lie between.", "The hybrid's gaps of these glasses can miss those of real films by about 2 eV either way. Silica's is 9.9 eV against a measured 8.9 (Afanas'ev and Stesmans, 2000)."], "quench_ps": 13.8, "partly_crystallised": false, "density_g_cm3": 8.28, "optical_permittivity_zz": 4.843, "gap_ev": {"r2scan": 3.315, "hse06": 4.355, "dielectric_dependent_pbe0": 4.692, "dielectric_dependent_pbe0_with_vibrations": 4.462}, "cations": {"Hf": {"anions_around": 6.214, "median_bond_angstrom": 2.111}, "Ti": {"anions_around": 5.429, "median_bond_angstrom": 1.957}}, "largest_force_left_ev_angstrom": 0.056, "structure_from_learned_potential": {"lattice_angstrom": [[10.808, 0.0, 0.0], [0.0, 10.808, 0.0], [0.0, 0.0, 10.808]], "sites_fractional": [["Hf", 0.0206, 0.2501, 0.1327], ["O", 0.1372, 0.0997, 0.0683], ["N", 0.7077, 0.0515, 0.7784], ["O", 0.1863, 0.0599, 0.3529], ["Hf", 0.3218, 0.939, 0.3788], ["Hf", 0.8471, 0.3674, 0.5767], ["Ti", 0.8807, 0.0257, 0.3936], ["Hf", 0.5364, 0.3048, 0.018], ["O", 0.8147, 0.6987, 0.387], ["N", 0.9437, 0.5522, 0.5888], ["O", 0.7569, 0.4754, 0.7141], ["Hf", 0.5187, 0.5627, 0.1819], ["N", 0.1583, 0.839, 0.8788], ["O", 0.672, 0.2815, 0.6196], ["N", 0.9721, 0.0481, 0.8192], ["Hf", 0.5329, 0.7549, 0.7045], ["Hf", 0.1618, 0.7097, 0.7386], ["N", 0.0276, 0.6062, 0.8504], ["Hf", 0.9686, 0.7481, 0.4908], ["Ti", 0.6353, 0.4773, 0.8418], ["O", 0.1762, 0.7841, 0.1142], ["O", 0.459, 0.9356, 0.7497], ["O", 0.6633, 0.1809, 0.1443], ["O", 0.7451, 0.5918, 0.9125], ["Ti", 0.0844, 0.5091, 0.5064], ["Hf", 0.1606, 0.2114, 0.4428], ["O", 0.5264, 0.366, 0.2125], ["O", 0.8734, 0.6808, 0.1218], ["Hf", 0.0195, 0.7301, 0.0105], ["Hf", 0.1025, 0.2318, 0.7837], ["Hf", 0.3356, 0.7629, 0.9713], ["O", 0.3391, 0.3102, 0.0537], ["O", 0.896, 0.3755, 0.1988], ["O", 0.3878, 0.9418, 0.0142], ["Hf", 0.3462, 0.0769, 0.6789], ["Hf", 0.869, 0.5633, 0.2633], ["O", 0.0588, 0.3182, 0.9639], ["Hf", 0.344, 0.316, 0.2443], ["O", 0.7006, 0.504, 0.2178], ["N", 0.5379, 0.7765, 0.913], ["Hf", 0.2109, 0.6371, 0.2196], ["N", 0.756, 0.9647, 0.2861], ["O", 0.972, 0.7875, 0.6744], ["O", 0.4837, 0.1435, 0.9346], ["O", 0.6088, 0.2104, 0.3864], ["Ti", 0.1412, 0.4877, 0.9132], ["Hf", 0.8193, 0.1876, 0.8598], ["O", 0.3649, 0.6462, 0.1089], ["O", 0.7849, 0.4187, 0.413], ["N", 0.4034, 0.1312, 0.2104], ["O", 0.9224, 0.2789, 0.7359], ["O", 0.0301, 0.3439, 0.4899], ["Hf", 0.5554, 0.972, 0.908], ["O", 0.0505, 0.5936, 0.3457], ["O", 0.2947, 0.7538, 0.3531], ["Hf", 0.7188, 0.3242, 0.2657], ["Hf", 0.4991, 0.2965, 0.5337], ["O", 0.9989, 0.9068, 0.4111], ["O", 0.2456, 0.4908, 0.5623], ["O", 0.9354, 0.1189, 0.2544], ["O", 0.3508, 0.5167, 0.3023], ["N", 0.5108, 0.9469, 0.3553], ["O", 0.721, 0.7601, 0.7016], ["O", 0.557, 0.5023, 0.0173], ["O", 0.2338, 0.0994, 0.8497], ["O", 0.3375, 0.2663, 0.427], ["Hf", 0.3605, 0.462, 0.7325], ["O", 0.3828, 0.2699, 0.6718], ["Hf", 0.364, 0.629, 0.4884], ["Hf", 0.3201, 0.1146, 0.0364], ["O", 0.1688, 0.1563, 0.6198], ["Hf", 0.8576, 0.6295, 0.7574], ["N", 0.2756, 0.6024, 0.865], ["Hf", 0.8477, 0.9141, 0.7466], ["O", 0.9653, 0.9207, 0.0619], ["O", 0.3475, 0.7036, 0.6587], ["O", 0.8618, 0.7915, 0.8927], ["Hf", 0.6466, 0.8107, 0.3547], ["O", 0.5291, 0.5786, 0.7537], ["O", 0.8774, 0.1559, 0.0322], ["Ti", 0.5605, 0.0858, 0.2697], ["O", 0.7045, 0.9389, 0.0281], ["O", 0.844, 0.1674, 0.4949], ["O", 0.5331, 0.7264, 0.4994], ["N", 0.6107, 0.7282, 0.1934], ["O", 0.4853, 0.3773, 0.8478], ["O", 0.3016, 0.9511, 0.5547], ["N", 0.188, 0.3914, 0.7775], ["Hf", 0.6971, 0.7429, 0.0195], ["O", 0.7936, 0.9411, 0.5521], ["O", 0.5054, 0.101, 0.5764], ["Hf", 0.6873, 0.0968, 0.5886], ["O", 0.1023, 0.5582, 0.0877], ["O", 0.156, 0.3023, 0.2583], ["Ti", 0.8345, 0.0148, 0.1294], ["O", 0.7018, 0.3194, 0.92], ["O", 0.1426, 0.6938, 0.54], ["Ti", 0.0829, 0.9901, 0.9352], ["O", 0.47, 0.4767, 0.546]]}, "structure_after_r2scan": {"lattice_angstrom": [[10.435, 0.145, 0.127], [0.145, 11.03, -0.259], [0.127, -0.259, 11.044]], "sites_fractional": [["Hf", 0.02, 0.2544, 0.1268], ["O", 0.1377, 0.106, 0.0636], ["N", 0.7143, 0.0432, 0.7753], ["O", 0.1467, 0.0631, 0.3717], ["Hf", 0.3018, 0.9398, 0.3733], ["Hf", 0.8458, 0.3676, 0.5875], ["Ti", 0.9191, 0.0194, 0.3639], ["Hf", 0.5324, 0.3204, 0.0237], ["O", 0.8132, 0.7019, 0.3723], ["N", 0.9235, 0.5581, 0.5786], ["O", 0.7645, 0.4668, 0.7301], ["Hf", 0.5199, 0.5742, 0.2081], ["N", 0.1608, 0.8366, 0.8777], ["O", 0.692, 0.2543, 0.6368], ["N", 0.9815, 0.0493, 0.8157], ["Hf", 0.5297, 0.7462, 0.729], ["Hf", 0.1662, 0.7044, 0.7346], ["N", 0.0298, 0.6085, 0.8481], ["Hf", 0.9474, 0.76, 0.4938], ["Ti", 0.636, 0.4794, 0.8595], ["O", 0.1739, 0.7873, 0.1126], ["O", 0.4657, 0.9375, 0.743], ["O", 0.6759, 0.1709, 0.1573], ["O", 0.7437, 0.6003, 0.913], ["Ti", 0.0747, 0.5196, 0.5024], ["Hf", 0.1576, 0.2197, 0.4553], ["O", 0.5284, 0.3708, 0.2184], ["O", 0.8627, 0.7011, 0.1139], ["Hf", 0.0152, 0.742, 0.0052], ["Hf", 0.1131, 0.2337, 0.7948], ["Hf", 0.3317, 0.7605, 0.981], ["O", 0.3372, 0.3095, 0.0705], ["O", 0.895, 0.3782, 0.2141], ["O", 0.3818, 0.9454, 0.0093], ["Hf", 0.3597, 0.0817, 0.6711], ["Hf", 0.8832, 0.5757, 0.2363], ["O", 0.0627, 0.3308, 0.9703], ["Hf", 0.3392, 0.3179, 0.2581], ["O", 0.7058, 0.5128, 0.2493], ["N", 0.5311, 0.7798, 0.9098], ["Hf", 0.2017, 0.6473, 0.2221], ["N", 0.765, 0.9656, 0.281], ["O", 0.9805, 0.7744, 0.682], ["O", 0.4992, 0.1473, 0.95], ["O", 0.6026, 0.2016, 0.3796], ["Ti", 0.1455, 0.4957, 0.9154], ["Hf", 0.8181, 0.1881, 0.8512], ["O", 0.3619, 0.6389, 0.1141], ["O", 0.7229, 0.3836, 0.4521], ["N", 0.3935, 0.1275, 0.2182], ["O", 0.9308, 0.2737, 0.7338], ["O", 0.0228, 0.3509, 0.4936], ["Hf", 0.5537, 0.9773, 0.9007], ["O", 0.0458, 0.5867, 0.3419], ["O", 0.2791, 0.7592, 0.3534], ["Hf", 0.715, 0.3303, 0.2791], ["Hf", 0.5266, 0.2951, 0.5319], ["O", 0.0102, 0.8738, 0.379], ["O", 0.2307, 0.5009, 0.585], ["O", 0.936, 0.121, 0.2339], ["O", 0.3262, 0.5149, 0.3069], ["N", 0.5002, 0.9407, 0.3505], ["O", 0.7167, 0.7527, 0.6945], ["O", 0.5717, 0.5033, 0.0372], ["O", 0.2522, 0.1082, 0.8469], ["O", 0.3407, 0.2684, 0.4345], ["Hf", 0.3682, 0.455, 0.7285], ["O", 0.4075, 0.271, 0.6735], ["Hf", 0.3541, 0.6195, 0.4802], ["Hf", 0.3258, 0.1184, 0.0412], ["O", 0.1807, 0.1713, 0.6263], ["Hf", 0.8558, 0.6294, 0.7569], ["N", 0.2837, 0.6089, 0.8628], ["Hf", 0.8649, 0.9122, 0.7543], ["O", 0.9655, 0.9304, 0.0462], ["O", 0.3599, 0.7133, 0.6411], ["O", 0.8569, 0.7929, 0.8887], ["Hf", 0.6416, 0.8043, 0.3337], ["O", 0.5331, 0.5681, 0.7551], ["O", 0.8785, 0.167, 0.0204], ["Ti", 0.5538, 0.078, 0.2708], ["O", 0.6934, 0.9461, 0.0257], ["O", 0.8659, 0.1365, 0.4831], ["O", 0.5216, 0.6669, 0.3937], ["N", 0.6027, 0.7359, 0.1742], ["O", 0.4761, 0.3882, 0.8672], ["O", 0.3024, 0.9638, 0.5449], ["N", 0.1965, 0.3917, 0.79], ["Hf", 0.6946, 0.7546, 0.0157], ["O", 0.8288, 0.9165, 0.5622], ["O", 0.524, 0.095, 0.5675], ["Hf", 0.7095, 0.0763, 0.5858], ["O", 0.075, 0.5733, 0.0963], ["O", 0.1504, 0.2938, 0.2667], ["Ti", 0.811, 0.0395, 0.1297], ["O", 0.7014, 0.3228, 0.9199], ["O", 0.136, 0.6901, 0.5327], ["Ti", 0.0851, 0.9906, 0.9361], ["O", 0.4641, 0.4698, 0.5466]]}, "run_times": ["r²SCAN and HSE06 on the channel's crystal in our DFT code (8 atoms): 44 s on 16 vCPUs (Intel Xeon).", "melt, quench and vibrations of the glass with PET-MAD, 6 runs (99 atoms): 696 to 803 s each on 4 vCPUs (Intel Xeon).", "r²SCAN relaxation of the glass in our DFT code, 6 runs (99 atoms): 232 to 465 s each on 16 vCPUs (AMD EPYC, Intel Xeon).", "levels of the glass in our DFT code, once with HSE06 and twice with dielectric-dependent PBE0, 6 runs (99 atoms): 440 to 989 s each on 16 vCPUs (AMD EPYC, Intel Xeon).", "melt and quench of the insulator on the channel with PET-MAD, 10 runs (229 atoms): 404 to 2,013 s each on 16 vCPUs (AMD EPYC, Intel Xeon).", "r²SCAN relaxation of the stack in our DFT code, 10 runs (229 atoms): 400 to 753 s each on 16 vCPUs (AMD EPYC, Intel Xeon)."]}